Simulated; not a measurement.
{"material": "Er₂Pt on SiGe(001)", "family": "metallic compounds on silicon and germanium", "design": {"semiconductor": "SiGe", "face": "(001)", "contact": "Er2Pt"}, "name": "Er₂Pt on SiGe(001)", "semiconductor": "SiGe", "semiconductor_face": "(001)", "contact": "Er2Pt", "contact_structure": "relaxed from COD 1524412", "contact_space_group": "Pnma", "spin": "none, so any magnetic order is left out", "terminating_element": null, "segregated_element": null, "method": "Periodic cells of alternating semiconductor and contact, each with two interfaces and its own orientation of the contact, which takes the strain. The learned potential PET-MAD chose each cell's endings and arrangement. Our DFT code then relaxed all but the semiconductor's middle in r²SCAN (PAW, 480 eV). That build's own runs of the bulk crystals set its energies and levels against tables of the crystals' lattices, energies of formation and HSE06 band edges. The potential searched cell 1 twice, on slabs with 6 and with 12 Å of the contact, and the first structure was kept unless the second was over 0.02 J/m² lower by that potential. A barrier joins r²SCAN's Fermi level to the bulk's HSE06 band edges through the electrostatic potential in that middle, with spin–orbit coupling in the valence edge. It and the interface energy are means of the cell's two interfaces. The interface energy is against the bulk semiconductor and the strained contact, whose strain energy is the learned potential's, at the chemical potentials given, which are in the middle of any range that is left free, and against the pure element for any added atoms. That with no reservoir has each cell at the potentials that favour it least, of those that the two crystals allow. A relaxation has settled once its forces are under 0.12 eV/Å and the next step promises under 0.03 eV, or once they are under 0.35 eV/Å and two steps have gained under 0.03 eV.", "check_against_measurements": {"summary": "This method failed its comparison with measurements on such contacts. Against published barriers of 12 compound contacts on Si and Ge, half of them sputtered nitrides and most with one reading, it was 0.30 eV off (root mean square). The difference between two contacts was 0.36 eV off, which is worse than the 0.26 eV of predicting none, and had the right sign in only 7 of 18 pairs that differ by 0.2 eV or more. Three of the nitrides, including the worst miss, had an amorphous layer at the interface, which the calculation lacks, but it fails without them too. SiGe and interface energies are unchecked. So these values are this method's, and aren't known to be a real contact's.", "properties": {}}, "notes": ["the 4f electrons of Er are held in the core, as for a trivalent atom", "every interface is clean and at 0 K; the search lets the outer 3 to 4 Å of each crystal mix, which for a reactive metal can take up most or all of the contact, as that may be only 11 Å thick", "the search is short and can miss the lowest arrangement, and the barriers have no image lowering or band bending", "the k-mesh is shifted to leave out the zone's centre, so states at a band's very edge aren't sampled; a negative barrier means that the Fermi level lies in the band, and its size is rough", "VASP supplied the band edges' small steps from the k-mesh to the true extrema, and the spin–orbit shift", "the learned potential was given Y in place of Er", "SiGe is an ordered crystal, which stands for the alloy with equal parts"], "caution": "Some of these results are doubtful; see the notes after them.", "electron_barrier_eV": 0.23, "hole_barrier_eV": 0.8, "hse06_band_gap_eV": 1.03, "interface_energy_J_per_m2": -0.16, "interface_energy_with_no_reservoir_J_per_m2": 0.17, "values_are": "means over the cells", "cells_without_a_result": 0, "barrier_standard_error_eV": 0.1, "barrier_standard_error_is": "from the 0.14 eV by which such a contact's cells usually scatter", "chemical_potentials_against_the_elements_eV": {"Si": 0.01, "Ge": 0.01, "Er": -0.79, "Pt": -1.59}, "cells": [{"contact_face": "(100)", "contact_strains_percent": [1.1, -7.0], "area_angstrom2": 76.9, "formula": "Er28Ge46Pt12Si44", "electron_barrier_eV": 0.19, "hole_barrier_eV": 0.84, "interface_energy_J_per_m2": -0.34, "k_mesh": [4, 4, 1], "largest_force_eV_per_angstrom": 0.054, "relaxation_settled": true, "thickest_mixed_layer_angstrom": 3.7, "contact_atoms": 40, "contact_atoms_over_3.6_angstrom_from_the_semiconductors": 12, "structure_from_the_learned_potential": {"lattice_angstrom": [[3.921, 7.841, 0.0], [-7.841, 3.921, 0.0], [-1.632, -1.723, 37.227]], "species": ["Er", "Pt", "Er", "Pt", "Pt", "Pt", "Si", "Er", "Er", "Si", "Si", "Ge", "Er", "Er", "Er", "Er", "Er", "Ge", "Ge", "Ge", "Ge", "Ge", "Si", "Si", "Si", "Si", "Si", "Ge", "Ge", "Ge", "Ge", "Ge", "Si", "Si", "Si", "Si", "Si", "Ge", "Ge", "Ge", "Ge", "Ge", "Si", "Si", "Si", "Si", "Si", "Ge", "Ge", "Ge", "Ge", "Ge", "Si", "Si", "Si", "Si", "Si", "Ge", "Ge", "Ge", "Ge", "Ge", "Si", "Si", "Si", "Si", "Si", "Ge", "Ge", "Ge", "Ge", "Ge", "Si", "Si", "Si", "Si", "Si", "Ge", "Ge", "Ge", "Ge", "Ge", "Si", "Si", "Si", "Si", "Si", "Ge", "Ge", "Ge", "Ge", "Ge", "Si", "Si", "Si", "Si", "Si", "Si", "Ge", "Ge", "Ge", "Ge", "Er", "Er", "Er", "Er", "Er", "Ge", "Pt", "Pt", "Pt", "Pt", "Er", "Er", "Er", "Er", "Er", "Er", "Er", "Er", "Pt", "Pt", "Pt", "Pt", "Er", "Er", "Er", "Er", "Er", "Er"], "cartesian_positions_angstrom": [[2.436, 5.458, -15.11], [-2.867, 4.988, -15.717], [-2.117, 7.789, -15.27], [-2.561, 10.605, -14.952], [1.24, 2.916, -14.606], [0.708, 7.693, -14.728], [-5.167, 4.845, -14.712], [-3.37, 2.532, -13.695], [-0.528, 5.237, -13.614], [-0.435, 2.381, -12.832], [-3.618, 9.705, -12.917], [-3.354, 5.531, -13.066], [2.039, 7.686, -12.024], [-5.681, 7.733, -11.83], [-5.888, 4.067, -11.89], [-1.967, 7.762, -11.511], [-1.961, 3.908, -10.893], [0.127, 5.857, -10.68], [-0.007, 9.718, -10.719], [-0.011, 1.705, -10.426], [-3.867, 9.802, -10.458], [-3.97, 5.923, -10.334], [-1.865, 9.843, -9.132], [1.95, 5.876, -9.123], [-2.047, 1.809, -9.058], [-5.924, 5.896, -8.983], [-1.876, 5.97, -8.987], [-5.868, 3.911, -7.635], [-1.954, 3.888, -7.664], [1.933, 3.96, -7.636], [-1.939, 7.926, -7.624], [1.954, 7.765, -7.612], [0.005, 7.843, -6.225], [-3.912, 3.923, -6.256], [-3.931, 7.848, -6.257], [0.01, -0.01, -6.246], [-0.012, 3.926, -6.247], [-3.921, 1.96, -4.852], [-3.921, 5.881, -4.852], [-3.921, 9.802, -4.852], [0.0, 1.96, -4.852], [0.0, 5.881, -4.852], [1.96, 5.881, -3.465], [-1.96, 1.96, -3.465], [-1.96, 5.881, -3.465], [-1.96, 9.802, -3.465], [-5.881, 5.881, -3.465], [1.96, 7.841, -2.079], [-1.96, 3.921, -2.079], [-1.96, 7.841, -2.079], [-5.881, 3.921, -2.079], [1.96, 3.921, -2.079], [-3.921, 7.841, -0.693], [0.0, 0.0, -0.693], [0.0, 3.921, -0.693], [0.0, 7.841, -0.693], [-3.921, 3.921, -0.693], [-3.921, 9.802, 0.693], [0.0, 1.96, 0.693], [0.0, 5.881, 0.693], [-3.921, 1.96, 0.693], [-3.921, 5.881, 0.693], [-1.96, 5.881, 2.079], [-1.96, 9.802, 2.079], [-5.881, 5.881, 2.079], [1.96, 5.881, 2.079], [-1.96, 1.96, 2.079], [-1.96, 7.841, 3.465], [-5.881, 3.921, 3.465], [1.96, 3.921, 3.465], [1.96, 7.841, 3.465], [-1.96, 3.921, 3.465], [0.0, 3.921, 4.852], [0.0, 7.841, 4.852], [-3.921, 3.921, 4.852], [-3.921, 7.841, 4.852], [0.0, 0.0, 4.852], [-0.01, 5.88, 6.244], [-3.922, 1.961, 6.24], [-3.916, 5.876, 6.247], [-3.921, 9.803, 6.24], [0.006, 1.96, 6.245], [-1.963, 5.878, 7.65], [-1.961, 1.954, 7.626], [-1.962, 9.81, 7.632], [1.955, 5.872, 7.622], [-5.874, 5.867, 7.643], [-1.942, 3.901, 9.029], [-1.984, 7.858, 9.01], [1.965, 7.833, 9.003], [-5.889, 3.911, 9.053], [1.951, 3.914, 9.01], [3.894, 7.822, 10.454], [-3.902, 3.92, 10.44], [-0.008, 7.872, 10.388], [-3.95, 7.893, 10.428], [0.013, 3.84, 10.438], [-3.996, 5.956, 11.75], [-0.038, 1.911, 11.997], [0.014, 9.727, 11.968], [-0.076, 5.868, 11.771], [-3.953, 9.79, 11.967], [-5.792, 3.998, 12.715], [1.937, 7.657, 12.834], [1.748, 3.948, 13.171], [-2.028, 7.858, 12.774], [-1.988, 3.903, 12.764], [-3.531, 5.952, 14.269], [-0.632, 1.53, 14.729], [-0.489, 6.078, 14.419], [-4.412, 3.886, 15.307], [-4.435, 8.144, 15.343], [-3.227, 10.651, 15.455], [0.29, 9.142, 15.094], [-1.494, 3.966, 16.148], [-5.804, 6.069, 16.556], [-2.26, 7.419, 16.932], [1.276, 5.898, 16.519], [-4.421, 3.08, 18.032], [-1.09, 0.892, 17.542], [-3.76, 5.823, 18.959], [0.171, 3.295, 18.554], [0.297, 8.099, 18.509], [-3.318, 10.412, 18.22], [-0.908, 5.647, 19.601], [-5.049, 8.322, 19.308], [-2.067, 2.375, 20.404], [-6.551, 4.797, 20.054], [-1.891, 8.908, 20.326], [1.76, 7.011, 21.772]]}, "structure_relaxed_in_r2scan": {"lattice_angstrom": [[3.921, 7.841, 0.0], [-7.841, 3.921, 0.0], [-1.559, -1.742, 36.933]], "species": ["Er", "Pt", "Er", "Pt", "Pt", "Pt", "Si", "Er", "Er", "Si", "Si", "Ge", "Er", "Er", "Er", "Er", "Er", "Ge", "Ge", "Ge", "Ge", "Ge", "Si", "Si", "Si", "Si", "Si", "Ge", "Ge", "Ge", "Ge", "Ge", "Si", "Si", "Si", "Si", "Si", "Ge", "Ge", "Ge", "Ge", "Ge", "Si", "Si", "Si", "Si", "Si", "Ge", "Ge", "Ge", "Ge", "Ge", "Si", "Si", "Si", "Si", "Si", "Ge", "Ge", "Ge", "Ge", "Ge", "Si", "Si", "Si", "Si", "Si", "Ge", "Ge", "Ge", "Ge", "Ge", "Si", "Si", "Si", "Si", "Si", "Ge", "Ge", "Ge", "Ge", "Ge", "Si", "Si", "Si", "Si", "Si", "Ge", "Ge", "Ge", "Ge", "Ge", "Si", "Si", "Si", "Si", "Si", "Si", "Ge", "Ge", "Ge", "Ge", "Er", "Er", "Er", "Er", "Er", "Ge", "Pt", "Pt", "Pt", "Pt", "Er", "Er", "Er", "Er", "Er", "Er", "Er", "Er", "Pt", "Pt", "Pt", "Pt", "Er", "Er", "Er", "Er", "Er", "Er"], "cartesian_positions_angstrom": [[2.406, 5.481, -15.053], [-2.9, 5.055, -15.689], [-2.086, 7.78, -15.182], [-2.475, 10.614, -14.752], [1.171, 2.993, -14.559], [0.726, 7.68, -14.64], [-5.194, 4.911, -14.557], [-3.318, 2.518, -13.647], [-0.469, 5.252, -13.53], [-0.455, 2.384, -12.738], [-3.655, 9.675, -12.87], [-3.275, 5.505, -13.06], [2.0, 7.67, -12.026], [-5.656, 7.699, -11.853], [-5.86, 4.011, -11.806], [-1.974, 7.723, -11.506], [-1.983, 3.895, -10.869], [0.122, 5.812, -10.649], [0.0, 9.677, -10.707], [-0.042, 1.602, -10.413], [-3.848, 9.703, -10.445], [-3.985, 5.893, -10.329], [-1.856, 9.842, -9.115], [1.955, 5.891, -9.118], [-2.036, 1.83, -9.021], [-5.939, 5.91, -8.983], [-1.912, 5.952, -8.96], [-5.872, 3.929, -7.638], [-1.963, 3.904, -7.647], [1.941, 3.971, -7.642], [-1.939, 7.925, -7.618], [1.955, 7.777, -7.604], [0.004, 7.839, -6.223], [-3.921, 3.925, -6.252], [-3.931, 7.848, -6.256], [0.012, -0.011, -6.244], [-0.004, 3.929, -6.249], [-3.921, 1.96, -4.852], [-3.921, 5.881, -4.852], [-3.921, 9.802, -4.852], [0.0, 1.96, -4.852], [0.0, 5.881, -4.852], [1.96, 5.881, -3.465], [-1.96, 1.96, -3.465], [-1.96, 5.881, -3.465], [-1.96, 9.802, -3.465], [-5.881, 5.881, -3.465], [1.96, 7.841, -2.079], [-1.96, 3.921, -2.079], [-1.96, 7.841, -2.079], [-5.881, 3.921, -2.079], [1.96, 3.921, -2.079], [-3.921, 7.841, -0.693], [0.0, 0.0, -0.693], [0.0, 3.921, -0.693], [0.0, 7.841, -0.693], [-3.921, 3.921, -0.693], [-3.921, 9.802, 0.693], [0.0, 1.96, 0.693], [0.0, 5.881, 0.693], [-3.921, 1.96, 0.693], [-3.921, 5.881, 0.693], [-1.96, 5.881, 2.079], [-1.96, 9.802, 2.079], [-5.881, 5.881, 2.079], [1.96, 5.881, 2.079], [-1.96, 1.96, 2.079], [-1.96, 7.841, 3.465], [-5.881, 3.921, 3.465], [1.96, 3.921, 3.465], [1.96, 7.841, 3.465], [-1.96, 3.921, 3.465], [0.0, 3.921, 4.852], [0.0, 7.841, 4.852], [-3.921, 3.921, 4.852], [-3.921, 7.841, 4.852], [0.0, 0.0, 4.852], [-0.01, 5.876, 6.249], [-3.926, 1.963, 6.237], [-3.925, 5.873, 6.249], [-3.931, 9.805, 6.241], [0.007, 1.961, 6.257], [-1.973, 5.871, 7.649], [-1.97, 1.955, 7.629], [-1.968, 9.807, 7.624], [1.951, 5.876, 7.638], [-5.87, 5.877, 7.666], [-1.948, 3.897, 9.042], [-1.979, 7.853, 8.993], [1.948, 7.841, 9.008], [-5.895, 3.903, 9.054], [1.962, 3.925, 9.048], [3.877, 7.835, 10.439], [-3.91, 3.894, 10.459], [-0.035, 7.853, 10.373], [-3.915, 7.89, 10.442], [-0.0, 3.862, 10.452], [-4.053, 5.954, 11.776], [-0.065, 1.901, 11.967], [-0.034, 9.689, 11.977], [-0.147, 5.882, 11.783], [-3.982, 9.812, 11.968], [-5.83, 4.013, 12.711], [1.908, 7.636, 12.879], [1.711, 3.975, 13.106], [-2.062, 7.891, 12.909], [-2.015, 3.844, 12.829], [-3.55, 5.893, 14.243], [-0.633, 1.566, 14.64], [-0.424, 6.048, 14.396], [-4.453, 3.845, 15.24], [-4.392, 8.161, 15.187], [-3.206, 10.647, 15.446], [0.363, 9.138, 15.204], [-1.413, 4.003, 16.157], [-5.796, 6.114, 16.47], [-2.266, 7.403, 16.828], [1.363, 5.908, 16.481], [-4.467, 3.113, 17.957], [-1.003, 0.97, 17.405], [-3.71, 5.8, 18.82], [0.274, 3.379, 18.48], [0.277, 8.2, 18.15], [-3.38, 10.447, 18.161], [-0.857, 5.73, 19.479], [-4.938, 8.25, 19.172], [-2.019, 2.424, 20.223], [-6.56, 4.797, 19.903], [-1.844, 8.935, 20.168], [1.88, 6.939, 21.625]]}}, {"contact_face": "(110)", "contact_strains_percent": [3.6, 1.1], "area_angstrom2": 76.9, "formula": "Er32Ge46Pt14Si40", "electron_barrier_eV": 0.27, "hole_barrier_eV": 0.77, "interface_energy_J_per_m2": 0.01, "k_mesh": [4, 4, 1], "largest_force_eV_per_angstrom": 0.078, "relaxation_settled": true, "thickest_mixed_layer_angstrom": 2.6, "contact_atoms": 46, "contact_atoms_over_3.6_angstrom_from_the_semiconductors": 23, "structure_from_the_learned_potential": {"lattice_angstrom": [[3.921, 7.841, 0.0], [-7.841, 3.921, 0.0], [3.421, -2.367, 38.501]], "species": ["Pt", "Pt", "Er", "Er", "Er", "Pt", "Ge", "Er", "Pt", "Er", "Er", "Er", "Ge", "Ge", "Ge", "Ge", "Er", "Si", "Si", "Si", "Si", "Si", "Ge", "Ge", "Ge", "Ge", "Ge", "Si", "Si", "Si", "Si", "Si", "Ge", "Ge", "Ge", "Ge", "Ge", "Si", "Si", "Si", "Si", "Si", "Ge", "Ge", "Ge", "Ge", "Ge", "Si", "Si", "Si", "Si", "Si", "Ge", "Ge", "Ge", "Ge", "Ge", "Si", "Si", "Si", "Si", "Si", "Ge", "Ge", "Ge", "Ge", "Ge", "Si", "Si", "Si", "Si", "Si", "Ge", "Ge", "Ge", "Ge", "Ge", "Si", "Si", "Si", "Si", "Si", "Ge", "Ge", "Ge", "Ge", "Ge", "Si", "Si", "Si", "Si", "Si", "Ge", "Ge", "Ge", "Ge", "Ge", "Er", "Er", "Er", "Er", "Er", "Ge", "Pt", "Pt", "Er", "Er", "Er", "Pt", "Pt", "Er", "Er", "Er", "Er", "Pt", "Pt", "Er", "Er", "Er", "Er", "Pt", "Pt", "Er", "Er", "Er", "Er", "Pt", "Pt", "Er", "Er", "Er", "Er"], "cartesian_positions_angstrom": [[0.865, 3.994, -14.477], [1.247, 8.73, -14.523], [-4.208, 7.034, -14.269], [-0.626, 6.271, -13.802], [-6.281, 4.223, -12.944], [-3.956, 9.658, -12.921], [-3.943, 2.366, -12.706], [-1.089, 3.204, -12.559], [-3.265, 5.017, -12.643], [1.746, 7.972, -11.698], [2.003, 4.174, -11.428], [-2.014, 8.338, -11.369], [-0.219, 5.899, -10.754], [-3.87, 6.224, -10.51], [0.259, 1.568, -10.497], [-3.925, 10.386, -10.382], [-3.873, 3.421, -10.022], [-1.742, 1.858, -9.158], [1.804, 6.016, -9.137], [-1.951, 5.898, -9.096], [-5.774, 5.845, -9.03], [-2.089, 9.814, -8.924], [-1.881, 3.88, -7.705], [1.948, 3.975, -7.726], [1.944, 7.873, -7.61], [-2.017, 7.806, -7.599], [-5.846, 3.936, -7.533], [-0.026, 7.857, -6.24], [-3.843, 3.907, -6.243], [-3.978, 7.84, -6.247], [-0.007, -0.004, -6.227], [0.026, 3.929, -6.272], [-3.921, 1.96, -4.852], [-3.921, 5.881, -4.852], [-3.921, 9.802, -4.852], [0.0, 1.96, -4.852], [0.0, 5.881, -4.852], [1.96, 5.881, -3.465], [-1.96, 1.96, -3.465], [-1.96, 5.881, -3.465], [-1.96, 9.802, -3.465], [-5.881, 5.881, -3.465], [1.96, 7.841, -2.079], [-1.96, 3.921, -2.079], [-1.96, 7.841, -2.079], [-5.881, 3.921, -2.079], [1.96, 3.921, -2.079], [-3.921, 7.841, -0.693], [0.0, 0.0, -0.693], [0.0, 3.921, -0.693], [0.0, 7.841, -0.693], [-3.921, 3.921, -0.693], [-3.921, 9.802, 0.693], [0.0, 1.96, 0.693], [0.0, 5.881, 0.693], [-3.921, 1.96, 0.693], [-3.921, 5.881, 0.693], [-1.96, 5.881, 2.079], [-1.96, 9.802, 2.079], [-5.881, 5.881, 2.079], [1.96, 5.881, 2.079], [-1.96, 1.96, 2.079], [-1.96, 7.841, 3.465], [-5.881, 3.921, 3.465], [1.96, 3.921, 3.465], [1.96, 7.841, 3.465], [-1.96, 3.921, 3.465], [0.0, 3.921, 4.852], [0.0, 7.841, 4.852], [-3.921, 3.921, 4.852], [-3.921, 7.841, 4.852], [0.0, 0.0, 4.852], [-0.003, 5.878, 6.257], [-3.908, 1.95, 6.246], [-3.925, 5.875, 6.234], [-3.921, 9.807, 6.234], [-0.007, 1.969, 6.244], [-1.961, 9.788, 7.619], [-1.984, 5.877, 7.642], [-5.883, 5.893, 7.622], [-1.955, 1.957, 7.656], [1.975, 5.867, 7.639], [-5.88, 3.92, 8.98], [-2.052, 7.839, 9.021], [-1.987, 3.922, 9.044], [1.978, 7.822, 9.028], [-5.76, 7.833, 9.04], [-0.07, 7.82, 10.321], [0.073, 3.929, 10.322], [-3.874, 11.622, 10.44], [-3.985, 4.07, 10.463], [-3.882, 7.828, 10.622], [-0.343, 9.835, 11.669], [0.076, 1.898, 11.704], [-0.053, 5.918, 11.773], [-3.954, 9.782, 12.121], [-3.862, 5.88, 12.155], [-1.843, 3.834, 12.529], [1.779, 7.983, 12.604], [1.935, 3.819, 12.946], [-6.017, 3.968, 13.169], [-1.986, 8.124, 13.839], [-3.693, 2.352, 14.083], [-0.015, 6.083, 14.311], [-0.284, 1.529, 14.339], [-3.29, 5.077, 15.219], [2.824, 6.285, 15.269], [0.247, 3.85, 15.84], [-1.291, 10.153, 16.097], [-4.763, 7.272, 16.059], [-2.261, 1.6, 16.441], [-6.568, 4.645, 16.828], [-0.618, 6.917, 17.042], [-3.352, 9.086, 17.729], [2.117, 7.01, 18.054], [-1.396, 3.871, 18.161], [-3.635, 5.72, 18.49], [1.394, 4.178, 18.988], [-4.36, 2.345, 19.107], [-0.742, 1.345, 19.619], [-5.818, 4.498, 20.112], [-2.408, 7.776, 20.091], [0.406, 7.147, 20.415], [-3.776, 10.085, 21.076], [-1.769, 4.354, 20.992], [-4.713, 6.635, 21.552], [0.954, 4.646, 21.905], [-2.444, 1.512, 21.981], [-4.648, 3.292, 22.657], [0.215, 1.54, 23.104], [-1.802, 7.845, 23.126], [1.722, 6.942, 23.551]]}, "structure_relaxed_in_r2scan": {"lattice_angstrom": [[3.921, 7.841, 0.0], [-7.841, 3.921, 0.0], [3.356, -2.37, 38.174]], "species": ["Pt", "Pt", "Er", "Er", "Er", "Pt", "Ge", "Er", "Pt", "Er", "Er", "Er", "Ge", "Ge", "Ge", "Ge", "Er", "Si", "Si", "Si", "Si", "Si", "Ge", "Ge", "Ge", "Ge", "Ge", "Si", "Si", "Si", "Si", "Si", "Ge", "Ge", "Ge", "Ge", "Ge", "Si", "Si", "Si", "Si", "Si", "Ge", "Ge", "Ge", "Ge", "Ge", "Si", "Si", "Si", "Si", "Si", "Ge", "Ge", "Ge", "Ge", "Ge", "Si", "Si", "Si", "Si", "Si", "Ge", "Ge", "Ge", "Ge", "Ge", "Si", "Si", "Si", "Si", "Si", "Ge", "Ge", "Ge", "Ge", "Ge", "Si", "Si", "Si", "Si", "Si", "Ge", "Ge", "Ge", "Ge", "Ge", "Si", "Si", "Si", "Si", "Si", "Ge", "Ge", "Ge", "Ge", "Ge", "Er", "Er", "Er", "Er", "Er", "Ge", "Pt", "Pt", "Er", "Er", "Er", "Pt", "Pt", "Er", "Er", "Er", "Er", "Pt", "Pt", "Er", "Er", "Er", "Er", "Pt", "Pt", "Er", "Er", "Er", "Er", "Pt", "Pt", "Er", "Er", "Er", "Er"], "cartesian_positions_angstrom": [[0.986, 4.025, -14.374], [1.326, 8.738, -14.447], [-4.122, 7.05, -14.182], [-0.583, 6.251, -13.722], [-6.254, 4.224, -12.94], [-3.97, 9.63, -12.881], [-3.939, 2.391, -12.604], [-1.072, 3.185, -12.599], [-3.141, 5.05, -12.586], [1.812, 7.935, -11.713], [1.955, 4.106, -11.432], [-2.036, 8.336, -11.373], [-0.225, 5.894, -10.748], [-3.878, 6.221, -10.476], [0.245, 1.721, -10.518], [-3.992, 10.284, -10.369], [-3.882, 3.408, -9.967], [-1.741, 1.846, -9.163], [1.782, 5.968, -9.103], [-1.953, 5.924, -9.076], [-5.77, 5.831, -9.027], [-2.121, 9.788, -8.936], [-1.89, 3.87, -7.706], [1.944, 3.933, -7.696], [1.932, 7.857, -7.625], [-2.002, 7.807, -7.575], [-5.876, 3.909, -7.547], [-0.017, 7.86, -6.229], [-3.865, 3.903, -6.249], [-3.964, 7.84, -6.238], [-0.032, -0.005, -6.227], [0.019, 3.926, -6.259], [-3.921, 1.96, -4.852], [-3.921, 5.881, -4.852], [-3.921, 9.802, -4.852], [0.0, 1.96, -4.852], [0.0, 5.881, -4.852], [1.96, 5.881, -3.465], [-1.96, 1.96, -3.465], [-1.96, 5.881, -3.465], [-1.96, 9.802, -3.465], [-5.881, 5.881, -3.465], [1.96, 7.841, -2.079], [-1.96, 3.921, -2.079], [-1.96, 7.841, -2.079], [-5.881, 3.921, -2.079], [1.96, 3.921, -2.079], [-3.921, 7.841, -0.693], [0.0, 0.0, -0.693], [0.0, 3.921, -0.693], [0.0, 7.841, -0.693], [-3.921, 3.921, -0.693], [-3.921, 9.802, 0.693], [0.0, 1.96, 0.693], [0.0, 5.881, 0.693], [-3.921, 1.96, 0.693], [-3.921, 5.881, 0.693], [-1.96, 5.881, 2.079], [-1.96, 9.802, 2.079], [-5.881, 5.881, 2.079], [1.96, 5.881, 2.079], [-1.96, 1.96, 2.079], [-1.96, 7.841, 3.465], [-5.881, 3.921, 3.465], [1.96, 3.921, 3.465], [1.96, 7.841, 3.465], [-1.96, 3.921, 3.465], [0.0, 3.921, 4.852], [0.0, 7.841, 4.852], [-3.921, 3.921, 4.852], [-3.921, 7.841, 4.852], [0.0, 0.0, 4.852], [-0.004, 5.881, 6.261], [-3.909, 1.948, 6.253], [-3.919, 5.874, 6.246], [-3.918, 9.803, 6.238], [0.002, 1.968, 6.244], [-1.959, 9.78, 7.632], [-1.973, 5.88, 7.665], [-5.879, 5.883, 7.634], [-1.941, 1.951, 7.656], [1.974, 5.863, 7.64], [-5.885, 3.904, 8.99], [-2.02, 7.842, 9.07], [-1.948, 3.911, 9.047], [1.995, 7.82, 9.031], [-5.753, 7.83, 9.04], [-0.018, 7.807, 10.354], [0.104, 3.928, 10.339], [-3.883, 11.626, 10.452], [-3.973, 3.979, 10.43], [-3.897, 7.83, 10.631], [-0.391, 9.816, 11.728], [0.023, 1.89, 11.733], [-0.04, 5.908, 11.799], [-4.029, 9.796, 12.152], [-3.906, 5.802, 12.095], [-1.82, 3.869, 12.469], [1.726, 8.025, 12.695], [1.976, 3.733, 12.985], [-6.052, 3.954, 13.179], [-1.989, 8.328, 14.059], [-3.611, 2.506, 14.092], [-0.18, 6.094, 14.306], [-0.27, 1.486, 14.376], [-3.246, 5.223, 15.078], [2.661, 6.304, 15.272], [0.185, 3.844, 15.798], [-1.277, 10.227, 16.069], [-4.816, 7.309, 15.943], [-2.245, 1.601, 16.43], [-6.563, 4.668, 16.761], [-0.604, 6.87, 17.044], [-3.348, 9.065, 17.583], [2.117, 7.013, 17.991], [-1.358, 3.901, 18.093], [-3.658, 5.718, 18.376], [1.392, 4.238, 18.907], [-4.431, 2.35, 18.995], [-0.76, 1.332, 19.508], [-5.824, 4.512, 19.995], [-2.38, 7.843, 19.904], [0.427, 7.171, 20.306], [-3.73, 10.114, 20.92], [-1.727, 4.299, 20.834], [-4.669, 6.635, 21.368], [0.971, 4.593, 21.76], [-2.445, 1.557, 21.844], [-4.64, 3.341, 22.456], [0.194, 1.585, 22.868], [-1.816, 7.876, 22.887], [1.719, 6.95, 23.346]]}}], "notes_on_the_results": {"notes": ["in all of its cells the two crystals have mixed, so the interface isn't abrupt: the barrier there is that of the mixed layer found, and not of the contact's own crystal and face, and the interface energy includes the heat of that reaction, as far as this thin cell and short search let it go", "the search could add or remove atoms at the chemical potentials given, as if from a reservoir, and the interface energy includes what that gained; had the two crystals been their only source, with pure elements left over, the same cells would give 0.17 J/m², or less if those elements reacted in turn", "the bulk lattices, and any relaxation that isn't's, with its printed forces, are from older builds, which hold a lanthanide's 4f shell in the core by other PAW files: pslibrary's, with an added f projector"]}, "run_times": ["structure search with the learned potential PET-MAD, 2 runs (127 to 132 atoms): 617 to 716 s each on 16 vCPUs (AMD EPYC, Intel Xeon).", "r²SCAN relaxation in our DFT code (132 atoms): 215 s on 16 vCPUs (AMD EPYC).", "structure search with the learned potential PET-MAD (130 atoms): 666 s on 16 vCPUs (AMD EPYC).", "r²SCAN relaxation of a contact's cell in our DFT code (130 atoms): 325 s on 16 vCPUs (Intel Xeon).", "r²SCAN single point of a contact's cell in our DFT code, 2 runs (130 to 132 atoms): 147 to 361 s each on 32 vCPUs (AMD EPYC, Intel Xeon).", "r²SCAN single point of the bulk semiconductor in our DFT code (2 atoms): 5 s on 16 vCPUs (Intel Xeon).", "r²SCAN single points of the bulk references in our DFT code, 4 runs (2 to 12 atoms): 3 to 17 s each on 8 vCPUs (AMD EPYC, Intel Xeon).", "r²SCAN single points of the bulk references in our DFT code, 2 runs (1 to 2 atoms): 3 to 4 s each on 16 vCPUs (AMD EPYC)."]}